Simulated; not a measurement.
{"formula": "KOH", "space_group": "P2_1/c", "property": "relaxed structure and ground state", "method": {"name": "r²SCAN", "program": "dft", "in_general": "The crystal is relaxed with density functional theory in a plane-wave PAW code, using r²SCAN, a meta-GGA functional, with spin. DFT starts from a learned potential's guess (PET-MAD or PET-OMat) where that lies near the starting structure, and from the starting structure too where the guess goes far. A few collinear magnetic orders are tried wherever a moment survives, and the relaxation keeps the starting symmetry unless such an order lowers it. All this is at 0 K, for perfectly ordered crystals, without zero-point energy, spin–orbit coupling, a Hubbard U or long-range dispersion forces.", "caveats": ["When hot, KOH is cubic, with its OH ions oriented at random. This is an ordered monoclinic form."]}, "values": {"volume_Å3_per_atom": 13.59, "density_g_per_cm3": 2.29, "formation_energy_eV_per_atom": -1.441, "cohesive_energy_eV_per_atom": 3.45, "band_gap_eV": 4.56, "least_direct_gap_eV": 4.58, "magnetic_order": "none"}, "structure": {"cell": {"a": 5.609, "b": 3.967, "c": 7.843, "beta": 110.88}, "sites": [["K", "4e", 0.2201, 0.2486, 0.4308], ["O", "4e", 0.2889, 0.7309, 0.1997], ["H", "4e", 0.4318, 0.6129, 0.733]], "relaxed_in": "r²SCAN", "starting_structure": "a measured one, of the deuterated compound, from the Crystallography Open Database", "before_relaxation": {"space_group": "P2_1/c", "cell": {"a": 5.903, "b": 3.942, "c": 7.922, "beta": 113.95}, "sites": [["K", "4e", 0.205, 0.243, 0.441], ["O", "4e", 0.266, 0.736, 0.211], ["H", "4e", 0.431, 0.639, 0.737]]}}, "measured": ["Measured at an unlisted temperature: a = 5.903 Å, b = 3.942 Å, c = 7.922 Å and β = 113.95° (Mach et al., Zeitschrift für anorganische und allgemeine Chemie 553, 187, 1987; COD 1538672). That crystal had deuterium in place of hydrogen. The relaxed volume is 3.2% smaller. In the measured cell, the relaxed fractional coordinates put every atom within 0.20 Å of its measured place."], "notes_on_the_results": {"notes": ["Relaxed KOH: space group P2_1/c, 12 atoms in the primitive cell, 13.59 Å³ per atom, 2.29 g/cm³", "Neighbours: K has 7 O at 2.67 to 3.26 Å. O has 1 H at 0.97 Å and 7 K at 2.67 to 3.26 Å. H has 1 O at 0.97 Å, and faces 1 O at 2.00 Å (O–H···O 177°). The shortest K–K distance is 3.53 Å.", "The strongest bonds, judged by their lengths, form a three-dimensional network, which would be layers without the K–O bonds of 3.21 Å or more.", "DFT ends in this structure both from the starting structure and from a learned potential's guess.", "Formation energy: −1.441 eV per atom, from bcc K (space group Im-3m), O₂ molecules and H₂ molecules.", "Cohesive energy: 3.45 eV per atom, from free atoms. The elements' own are K 0.85, O 2.84, H 2.34.", "Magnetism: no moments survive from a start with parallel spins.", "Band gap (r²SCAN): 4.56 eV, indirect, from the zone-boundary point k = (0.5, 0, 0) to Γ. The least direct gap is 4.58 eV, at Γ. Here k is in the reciprocal axes of the conventional cell."]}, "run_times": {"this_calculation": ["r²SCAN single point, 3 runs (12 atoms): from 9 s (240 k-points) to 16 s (60 k-points, spin-polarised) on 4 vCPUs, summing to 35 s.", "r²SCAN relaxation, 3 runs (12 atoms): from 20 s (36 k-points, 7 steps) to 30 s (60 k-points, 15 steps) on 4 vCPUs, summing to 72 s.", "r²SCAN single point with band energies (12 atoms, 60 k-points, bands at 135 k-points): 3 s on 16 vCPUs (AMD EPYC).", "r²SCAN single point with band energies (12 atoms, 60 k-points, bands at 22 k-points): 4 s on 4 vCPUs (AMD EPYC).", "Together these used 8.2 vCPU-minutes."]}}